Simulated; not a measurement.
{"material": "amorphous SiO₂/largely crystalline HfO₂ with an oxide layer of 50% B and 50% Bi", "family": "dipole layers between amorphous silica and largely crystalline hafnia", "design": {"dopant": "Bi", "codopant": "B", "share": 50}, "added_cations_1e14_per_cm2": {"B": 3.63, "Bi": 3.63}, "method": "Learned potentials made this structure. NEP89 quenched the two films, and PET-MAD relaxed them, and then, with every mass set to 25 u, melted the middle of the stack at 5000 K, held it at 3200 K for 4.5 ps, cooled it to 1400 K in 9 ps and then to 100 K, and relaxed it. r²SCAN at 500 eV (PAW, Γ point, dipole correction) then relaxed it for up to 12 steps, towards 0.12 eV/Å. Atoms tagged 0 stayed where the potentials put them, and those tagged 2 moved as one body. The undoped stacks' and crystalline oxides' values were calculated beforehand in the DFT code, with the same PAW files. A threshold shift is the vacuum step of a blank, which is the same stack with a layer of HfO₂, less this stack's.", "check_against_measurements": "This method missed its check: for six elements, differences between mean shifts were 0.32 V off, where 0.25 was allowed and predicting no change gives 0.44. That supports a large change's direction, and not its size. The other quantities are unchecked. No measured shift was compared for B. No measured shift was compared for Bi.", "limits": "There is no silicon channel, gate metal or fixed charge, and the layer was put at the interface by hand. The potentials have no explicit long-range electrostatics. PET-MAD's energies favour large dipoles more than r²SCAN's do, so it probably exaggerates differences between layers. The slab's free faces can set its gap. The melt's height is fixed by an assumed volume for each oxide, which the added thickness mostly repeats.", "note": "This is one small glass. Its step scatters from glass to glass by 0.6 to 1.2 V, depending on the layer, so only the mean of many is a prediction. A state's shares are as the DFT code divides it among the atoms, and another division would give other shares.", "zero_of_the_shifts": "The blank only adds HfO₂ to HfO₂, which should shift nothing, yet its vacuum step lies 0.26 ± 0.05 V from that of the stack with no layer, for an unknown cause. So the zero of these shifts is unsure by about that much, and those from the blank were mostly more negative than the measured ones.", "threshold_shift_of_all_cells_V": {"mean": -0.601, "standard_error": 0.066, "cells": 128, "mean_from_the_stack_with_no_layer": -0.336}, "r2SCAN": {"vacuum_step_hafnia_less_silica_eV": -0.888, "slab_gap_eV": 3.599, "highest_filled_state_shares": {"O": 0.93, "Si": 0.0, "Hf": 0.03, "B": 0.01, "Bi": 0.03}, "lowest_empty_state_shares": {"O": 0.44, "Si": 0.02, "Hf": 0.02, "B": 0.01, "Bi": 0.51}, "threshold_shift_V": -0.808, "largest_force_left_eV_per_angstrom": 0.105, "dopants": {"B": {"effective_coordination_number": 2.99, "oxygen_bond_angstrom": 1.378, "share_of_its_oxygens_on_Si": 0.0, "share_of_its_oxygens_on_Hf": 0.82}, "Bi": {"effective_coordination_number": 3.51, "oxygen_bond_angstrom": 2.159, "share_of_its_oxygens_on_Si": 0.21, "share_of_its_oxygens_on_Hf": 0.71}}, "Si_O_Si_bridges": 46, "oxygens_on_one_Si": 4, "O_O_bonds": 0}, "structure_from_the_learned_potentials": {"cell_angstrom": [10.5, 10.5, 29.0], "elements": "O O O O O Si Si O O O O O O O Si O O Si O O O Si Si Si Si O O Si O O O Si O Si O O O O O O O Si O O O Si O Si O O Si Si O O Si O Si O O Si Si O O O Si O Si O O Si O Si O O O O Hf Hf O Hf Hf O O O O O O O O Hf O O Hf Hf O Hf O Hf Hf O O O Hf O Hf Hf O Hf O Hf O O O O Hf O Hf Hf O Hf O Hf O Hf O O O O O O O O O O O O O O O Hf Hf Hf O O O B O O B O B O Bi O O O Bi O O O Bi Bi O B", "tags": "00010000110000011110000101110100111110010010011010111110110100111001111021121221221111122221212221111121122211212212122211121112221211222121211211111111111111111111", "positions_angstrom": [[8.595, 2.858, 5.12], [7.49, 2.323, 7.43], [4.572, 2.184, 7.715], [4.704, 5.903, 12.01], [8.938, 7.068, 8.372], [7.246, 3.088, 6.021], [4.482, 1.883, 6.126], [7.182, 4.684, 6.304], [7.967, 2.465, 14.05], [4.962, 10.496, 9.3], [0.291, 10.341, 7.785], [3.583, 8.041, 5.668], [9.866, 8.601, 6.079], [5.073, 6.066, 6.232], [10.054, 2.414, 5.722], [10.096, 4.704, 11.482], [2.025, 5.666, 11.96], [4.372, 1.53, 9.145], [2.801, 1.022, 9.296], [5.875, 2.416, 5.442], [7.478, 7.368, 6.27], [3.532, 6.531, 6.272], [8.811, 2.454, 8.352], [5.775, 6.149, 13.243], [6.568, 6.095, 6.807], [8.841, 3.706, 9.336], [3.37, 9.132, 13.343], [4.276, 2.224, 11.916], [2.935, 6.519, 7.793], [3.407, 4.899, 9.876], [10.207, 0.818, 5.384], [3.209, 9.513, 6.256], [3.453, 3.573, 12.232], [10.29, 8.902, 11.569], [1.003, 9.786, 12.244], [3.33, 0.913, 12.144], [8.97, 1.136, 9.279], [2.65, 5.409, 5.459], [6.499, 6.269, 8.428], [4.842, 2.411, 10.402], [4.184, 0.282, 5.88], [2.167, 3.931, 6.0], [1.0, 5.76, 9.51], [8.343, 9.506, 7.897], [10.048, 2.59, 7.332], [7.652, 6.882, 9.412], [5.609, 2.205, 12.87], [9.527, 10.202, 8.794], [7.968, 5.781, 10.522], [0.786, 3.398, 5.296], [3.447, 5.036, 11.505], [2.651, 9.87, 12.119], [10.077, 9.405, 10.06], [2.947, 9.199, 10.634], [0.678, 5.885, 11.1], [2.064, 4.099, 7.634], [3.39, 9.97, 9.288], [5.097, 6.923, 14.459], [1.741, 9.798, 5.66], [8.655, 4.376, 10.771], [8.673, 8.107, 7.103], [3.147, 9.31, 7.858], [0.13, 7.328, 11.5], [7.048, 7.005, 12.713], [7.343, 8.431, 11.99], [3.262, 2.797, 5.595], [2.335, 5.307, 8.705], [7.271, 8.17, 10.348], [6.306, 9.514, 12.572], [6.9, 3.212, 13.093], [8.862, 9.0, 12.34], [0.245, 10.005, 6.195], [3.966, 2.688, 23.813], [4.78, 0.909, 18.339], [2.404, 3.255, 19.932], [1.524, 2.687, 23.874], [8.79, 0.549, 19.635], [2.673, 4.436, 23.448], [9.173, 7.936, 21.859], [1.082, 9.831, 18.576], [0.085, 6.186, 22.349], [9.214, 9.692, 23.809], [7.908, 2.347, 19.74], [4.37, 3.534, 17.992], [1.585, 7.881, 19.02], [5.214, 9.32, 20.176], [10.317, 1.249, 15.324], [9.213, 2.691, 23.812], [6.772, 2.689, 23.866], [2.672, 0.936, 23.447], [6.453, 0.939, 22.048], [5.487, 6.399, 20.3], [7.919, 4.438, 23.44], [4.586, 4.598, 19.698], [1.524, 9.685, 23.872], [0.087, 2.688, 22.343], [9.176, 0.945, 21.856], [0.918, 2.329, 16.808], [3.364, 1.389, 19.689], [7.675, 9.42, 19.643], [6.669, 3.148, 16.539], [5.047, 2.622, 20.261], [2.672, 7.935, 23.449], [5.86, 5.377, 16.512], [1.618, 6.075, 17.962], [5.335, 6.189, 22.339], [6.449, 4.439, 22.05], [7.92, 7.938, 23.441], [6.517, 7.643, 18.068], [6.265, 2.457, 18.37], [3.925, 0.939, 21.862], [10.397, 9.91, 20.194], [6.773, 6.189, 23.865], [3.966, 9.691, 23.819], [7.245, 7.46, 19.901], [3.924, 7.942, 21.862], [3.503, 8.058, 19.764], [7.922, 0.939, 23.439], [1.201, 0.938, 22.058], [0.088, 9.686, 22.342], [3.206, 6.013, 19.367], [8.826, 4.218, 19.568], [0.614, 4.945, 19.487], [5.335, 2.688, 22.34], [8.661, 6.183, 19.738], [8.148, 4.962, 16.103], [9.886, 0.605, 17.89], [1.199, 4.439, 22.062], [1.526, 6.186, 23.88], [3.968, 6.189, 23.816], [2.682, 9.992, 19.907], [6.774, 9.689, 23.867], [4.13, 8.495, 17.919], [1.782, 4.135, 17.234], [9.17, 4.444, 21.857], [3.922, 4.442, 21.859], [9.214, 6.188, 23.821], [0.034, 2.832, 20.189], [1.201, 7.933, 22.06], [5.874, 9.653, 18.262], [5.334, 9.689, 22.344], [5.063, 7.202, 16.486], [6.698, 4.374, 19.082], [6.451, 7.94, 22.05], [9.013, 8.484, 16.421], [1.11, 3.707, 19.882], [1.919, 1.211, 18.188], [9.488, 3.685, 17.64], [10.313, 8.093, 16.648], [7.279, 0.654, 17.863], [9.251, 4.23, 16.398], [10.218, 3.908, 15.451], [3.604, 4.047, 16.053], [7.74, 3.445, 11.707], [3.247, 6.258, 16.645], [0.121, 6.783, 16.875], [8.635, 0.02, 16.119], [0.779, 9.073, 16.746], [2.314, 2.284, 15.485], [6.321, 4.632, 13.621], [5.082, 10.117, 14.178], [10.062, 2.62, 13.804], [5.742, 9.181, 16.012], [6.88, 4.5, 16.406]]}, "structure_after_r2SCAN": {"cell_angstrom": [10.5, 10.5, 29.0], "elements": "O O O O O Si Si O O O O O O O Si O O Si O O O Si Si Si Si O O Si O O O Si O Si O O O O O O O Si O O O Si O Si O O Si Si O O Si O Si O O Si Si O O O Si O Si O O Si O Si O O O O Hf Hf O Hf Hf O O O O O O O O Hf O O Hf Hf O Hf O Hf Hf O O O Hf O Hf Hf O Hf O Hf O O O O Hf O Hf Hf O Hf O Hf O Hf O O O O O O O O O O O O O O O Hf Hf Hf O O O B O O B O B O Bi O O O Bi O O O Bi Bi O B", "tags": "00010000110000011110000101110100111110010010011010111110110100111001111021121221221111122221212221111121122211212212122211121112221211222121211211111111111111111111", "positions_angstrom": [[8.595, 2.858, 5.12], [7.49, 2.323, 7.43], [4.572, 2.184, 7.715], [4.84, 5.718, 11.848], [8.938, 7.068, 8.372], [7.246, 3.088, 6.021], [4.482, 1.883, 6.126], [7.182, 4.684, 6.304], [7.979, 2.126, 13.856], [4.951, 10.484, 9.298], [0.291, 10.341, 7.785], [3.583, 8.041, 5.668], [9.866, 8.601, 6.079], [5.073, 6.066, 6.232], [10.054, 2.414, 5.722], [10.154, 4.652, 11.471], [2.102, 5.664, 11.925], [4.358, 1.516, 9.135], [2.791, 1.004, 9.284], [5.875, 2.416, 5.442], [7.478, 7.368, 6.27], [3.532, 6.531, 6.272], [8.811, 2.454, 8.352], [5.86, 5.926, 13.125], [6.568, 6.095, 6.807], [8.902, 3.738, 9.279], [3.373, 9.03, 13.305], [4.258, 2.148, 11.895], [2.935, 6.519, 7.793], [3.401, 4.82, 9.832], [10.207, 0.818, 5.384], [3.209, 9.513, 6.256], [3.428, 3.498, 12.214], [10.281, 8.855, 11.569], [0.996, 9.744, 12.235], [3.306, 0.847, 12.112], [8.974, 1.139, 9.279], [2.65, 5.409, 5.459], [6.499, 6.269, 8.428], [4.823, 2.391, 10.386], [4.184, 0.282, 5.88], [2.167, 3.931, 6.0], [1.013, 5.772, 9.511], [8.343, 9.506, 7.897], [10.048, 2.59, 7.332], [7.666, 6.843, 9.426], [5.612, 2.074, 12.794], [9.527, 10.202, 8.794], [7.998, 5.727, 10.52], [0.786, 3.398, 5.296], [3.483, 4.95, 11.457], [2.649, 9.809, 12.113], [10.043, 9.395, 10.071], [2.93, 9.158, 10.615], [0.719, 5.855, 11.112], [2.064, 4.099, 7.634], [3.382, 9.954, 9.292], [5.037, 6.547, 14.331], [1.741, 9.798, 5.66], [8.718, 4.331, 10.748], [8.673, 8.107, 7.103], [3.147, 9.31, 7.858], [0.137, 7.289, 11.503], [7.094, 6.906, 12.726], [7.348, 8.35, 12.027], [3.262, 2.797, 5.595], [2.335, 5.307, 8.705], [7.286, 8.115, 10.38], [6.291, 9.401, 12.621], [6.97, 2.995, 12.954], [8.865, 8.949, 12.37], [0.245, 10.005, 6.195], [3.925, 2.014, 23.63], [4.763, 0.276, 18.171], [2.361, 2.577, 19.75], [1.483, 2.014, 23.69], [8.784, -0.094, 19.446], [2.632, 3.763, 23.265], [9.133, 7.263, 21.676], [1.068, 9.17, 18.383], [0.044, 5.512, 22.166], [9.173, 9.018, 23.626], [7.879, 1.697, 19.566], [4.36, 2.907, 17.804], [1.561, 7.215, 18.834], [5.189, 8.654, 20.013], [10.268, 0.688, 15.098], [9.173, 2.018, 23.629], [6.731, 2.015, 23.683], [2.631, 0.263, 23.264], [6.412, 0.266, 21.865], [5.463, 5.747, 20.112], [7.878, 3.765, 23.257], [4.565, 3.948, 19.519], [1.483, 9.012, 23.689], [0.046, 2.015, 22.16], [9.135, 0.271, 21.672], [0.968, 1.671, 16.579], [3.331, 0.722, 19.513], [7.644, 8.796, 19.488], [6.621, 2.547, 16.352], [5.015, 1.967, 20.072], [2.632, 7.262, 23.266], [5.854, 4.801, 16.285], [1.587, 5.411, 17.785], [5.294, 5.516, 22.156], [6.408, 3.766, 21.866], [7.879, 7.264, 23.258], [6.517, 7.035, 17.879], [6.25, 1.819, 18.183], [3.885, 0.266, 21.678], [10.372, 9.248, 19.999], [6.732, 5.516, 23.682], [3.925, 9.018, 23.636], [7.213, 6.828, 19.729], [3.883, 7.269, 21.679], [3.473, 7.396, 19.596], [7.882, 0.266, 23.256], [1.16, 0.264, 21.874], [0.047, 9.013, 22.159], [3.176, 5.347, 19.186], [8.8, 3.566, 19.393], [0.585, 4.27, 19.307], [5.294, 2.015, 22.157], [8.61, 5.526, 19.583], [8.148, 4.332, 15.957], [9.873, -0.077, 17.68], [1.158, 3.766, 21.879], [1.485, 5.513, 23.697], [3.928, 5.516, 23.633], [2.654, 9.327, 19.726], [6.733, 9.016, 23.684], [4.113, 7.866, 17.767], [1.784, 3.48, 17.03], [9.13, 3.771, 21.674], [3.881, 3.769, 21.676], [9.173, 5.514, 23.638], [-0.004, 2.157, 20.006], [1.16, 7.259, 21.877], [5.866, 9.043, 18.109], [5.294, 9.016, 22.16], [5.031, 6.631, 16.338], [6.672, 3.722, 18.897], [6.41, 7.266, 21.867], [9.078, 7.86, 16.043], [1.072, 3.027, 19.697], [1.918, 0.547, 17.993], [9.468, 3.026, 17.471], [10.359, 7.458, 16.37], [7.281, 0.022, 17.682], [9.256, 3.599, 16.242], [10.243, 3.321, 15.296], [3.634, 3.461, 15.88], [7.831, 3.286, 11.588], [3.241, 5.624, 16.489], [0.146, 6.148, 16.633], [8.642, -0.6, 15.901], [0.822, 8.431, 16.54], [2.38, 1.611, 15.301], [6.472, 4.443, 13.471], [5.052, 9.908, 14.267], [10.06, 2.11, 13.608], [5.689, 8.693, 15.905], [6.866, 3.9, 16.227]]}, "run_times": ["melt and quench of 2 cells with the learned potential PET-MAD, 64 runs (164 atoms): 2,165 to 8,249 s each on 4 vCPUs (AMD EPYC, Intel Xeon).", "r²SCAN relaxation, 128 runs (164 atoms): 113 to 926 s each on 16 vCPUs (AMD EPYC, Intel Xeon).", "HSE06 single point, 4 runs (164 atoms): 850 to 1,168 s each on 16 vCPUs (Intel Xeon)."]}